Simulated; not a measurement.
{"formula": "C5H9Cl4FeN2", "space_group": "P2_1", "property": "Bader charges", "method": {"name": "r²SCAN+rVV10, with Bader's analysis of the density", "program": "our DFT code", "known_error": "In our tests on over 100 crystals, our DFT code's and VASP's mean charges of an element differed by 0.01 e in the median, and by about 0.3 e at most, in perchlorates, where our DFT code's match a calculation with all the electrons."}, "notes": ["Sites are numbered by element in the order of the structure's list, and are given only where an element's atoms differ by 0.05 e or more.", "A Bader charge is not an oxidation state: in a salt it's usually smaller, and in an alloy it also counts how the atoms share the space.", "Our own script averages the atoms' charges, and gives any maximum of the density on a bond between two like atoms of a non-metal or metalloid to those atoms.", "The remaining notes are on the crystal's structure and ground state.", "Without a U, the gap in r²SCAN+rVV10 of a compound with moments on an open d shell can be several times too narrow.", "r²SCAN+rVV10 can choose the wrong magnetic order, or give one to a crystal that really has none."], "caution": "The crystal's structure or ground state is in some doubt; see the notes after the results.", "values": {"mean_charges_e": {"N": -1.34, "H": 0.11, "Fe": 1.53, "C": 0.51, "Cl": -0.6}, "charges_of_unlike_sites_e": {"H1": 0.08, "H2": 0.09, "H3": 0.16, "H4": 0.09, "H5": 0.08, "H6": 0.09, "H7": 0.18, "H8": 0.15, "H9": 0.09, "C1": 0.31, "C2": 0.41, "C3": 1.1, "C4": 0.42, "C5": 0.32}, "mean_basin_volumes_Å3": {"N": 11.1, "H": 6.2, "Fe": 11.1, "C": 9.9, "Cl": 33.3}}, "structure": {"cell": {"a": 6.169, "b": 13.748, "c": 6.452, "beta": 90.01}, "sites": [["N", "2a", 0.0994, 0, 0.1212], ["N", "2a", 0.0636, 0.3975, 0.0793], ["H", "2a", -0.1652, 0.5188, 0.5629], ["H", "2a", 0.0139, 0.1136, 0.3185], ["H", "2a", 0.1823, 0.8852, 0.6864], ["H", "2a", 0.2696, 0.3529, 0.3179], ["H", "2a", 0.1592, 0.2578, 0.1618], ["H", "2a", 0.2971, 0.1008, 0.2673], ["H", "2a", 0.2154, 0.4448, 0.797], ["H", "2a", 0.388, 0.0197, 0.9412], ["H", "2a", 0.3676, 0.3329, 0.0616], ["Fe", "2a", 0.2526, 0.6926, 0.2473], ["C", "2a", 0.1463, 0.0625, 0.2976], ["C", "2a", 0.1321, 0.9186, 0.8297], ["C", "2a", 0.0803, 0.4473, 0.9029], ["C", "2a", 0.2344, -0.0167, 0.956], ["C", "2a", 0.2257, 0.331, 0.1613], ["Cl", "2a", 0.0982, 0.2079, 0.7137], ["Cl", "2a", 0.3278, 0.6771, 0.9148], ["Cl", "2a", 0.4058, 0.8269, 0.3644], ["Cl", "2a", 0.3584, 0.5589, 0.4062]], "relaxed_in": "r²SCAN+rVV10", "starting_structure": "a measured one from the Crystallography Open Database"}, "ground_state": {"method": "r²SCAN+rVV10", "program": "our DFT code", "energy_above_hull_meV_per_atom": 176, "magnetic_order": "antiferromagnetic"}, "notes_on_the_results": {"notes": ["The remaining notes are on the crystal's structure and ground state.", "The crystal's relaxation moved far from the starting structure.", "Its volume ends 9% smaller than in the measured structure from which it began. The calculation leaves out thermal and zero-point expansion."]}, "run_times": {"this_property": ["Our DFT code, r²SCAN+rVV10 single point with Bader charges (42 atoms, 72 k-points, spin-polarised): 96 s on 16 vCPUs (AMD EPYC)."]}}